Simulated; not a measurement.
{"formula": "KNaI2", "space_group": "R-3m", "property": "orbital make-up of the electronic states", "method": {"name": "r²SCAN+rVV10, with Löwdin's projections of the states", "program": "our DFT code", "known_error": "In our tests on 61 crystals, our DFT code and VASP agreed within 0.05 eV on a centre and 1 point on a share nine times in ten, but another choice of orbitals often changes a share by 10 to 60% of itself, and typically moves a centre by 0.1 eV, or by 0.3 for an early metal's d and 0.7 for a metal's p."}, "notes": ["Our DFT code projects the states on free atoms' orbitals, made orthogonal by Löwdin's method, and our own script averages over energy, so counts and shares are approximate.", "A shell's centre is the mean energy of the middle 80% of its filled states, over all its element's atoms, and its marks are the means around their 10% and 90% points. Its count includes its share of the bonds, so a formally empty shell has one too.", "Energies are from the valence-band top, and states are counted down to −17 eV. A shell may have gaps between its marks, so its centre is a mean and needn't be a level. Weight in a distant band can pull a mark far out, and the centre too.", "The shares of the highest filled and the lowest empty state are means over any states that are degenerate with them. Those within 0.3 eV can differ, since a flatter band nearby can outweigh that state.", "These states are calculated without spin–orbit coupling, which would split I 5p.", "The remaining notes are on the crystal's structure and ground state.", "The gap of a halide in r²SCAN+rVV10 is typically 25 to 35% too narrow, by our tests.", "With spin–orbit coupling a gap in r²SCAN+rVV10 is usually too narrow, so it needn't be nearer the real one than the gap without."], "caution": "Some of these results are doubtful; see the notes after them.", "values": {"filled_shells": {"K 3p": {"electrons_per_atom": 6.0, "centre_eV": -12.4, "lower_mark_eV": -12.5, "upper_mark_eV": -12.3}, "I 5p": {"electrons_per_atom": 5.7, "centre_eV": -0.77, "lower_mark_eV": -1.5, "upper_mark_eV": -0.3}}, "shares_within_0.3_eV_of_the_valence_band_top_percent": {"I 5p": 99, "the rest": 1}, "shares_within_0.3_eV_of_the_conduction_band_bottom_percent": {"I 5p": 3, "the rest": 97}, "shares_of_the_highest_filled_state_percent": {"I 5p": 100}, "shares_of_the_lowest_empty_state_percent": {"the rest": 100}}, "structure": {"cell": {"a": 4.712, "c": 23.468}, "sites": [["K", "3a", 0, 0, 0], ["Na", "3b", 0, 0, 0.5], ["I", "6c", 0, 0, 0.2419]], "relaxed_in": "r²SCAN+rVV10", "starting_structure": "a calculated one from the Alexandria database"}, "ground_state": {"method": "r²SCAN+rVV10", "program": "our DFT code", "energy_above_hull_meV_per_atom": 9, "magnetic_order": "none"}, "notes_on_the_results": {"notes": ["The highest energy at which K 3p holds most of the states is −12.30 eV, and the next band begins 1.15 eV above that.", "The rest of the states lies in shells that aren't named, such as most elements' outer s, or in no orbital, as between the atoms. At the conduction-band bottom it is so large that the named shells are a poor description. Most metals' empty p shells aren't projected on, so their neighbours' counts and shares take in part of that weight."]}, "run_times": {"this_property": ["Our DFT code, r²SCAN+rVV10 single point with density of states (4 atoms, 6×6×6 k-mesh, 14×14×14 k-mesh for the density of states): 13 s on 16 vCPUs (Intel Xeon)."]}}